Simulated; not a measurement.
{"property": "capture of carriers at a defect's level", "host": "diamond", "formula": "C", "space_group": "Fd-3m", "defect": "Al on a site of C next to B on a site of C", "symbol": "Al_C–B_C", "level": "(-1/-2)", "series": ["Capture at the levels of Al_C–B_C in diamond", "Capture at the (-1/-2) level of Al_C in diamond, alone and with a neighbouring defect", "Capture at the (-1/-2) level of B_C in diamond, alone and with a neighbouring defect"], "method": "Every value is calculated by DFT, and not measured, in our plane-wave PAW DFT code. Each is under its method's name: the screened hybrid HSE06; DD-r²SCAN, which is r²SCAN with a share of 1/ε∞ = 0.173 of unscreened exact exchange; the middle-range hybrid HISS; or plain r²SCAN, whose gap is too narrow. The cell has 216 sites, on r²SCAN's lattice, with a shifted 2×2×2 k-mesh and smooth cutoffs centred on 390 eV (HSE06, DD-r²SCAN, HISS and r²SCAN). Each charge's start came from a search of many sites, shapes and spins in r²SCAN and HSE06, on an earlier build. HSE06 relaxed those starts. To find two states that a downhill path joins, one charge's structure is then given the other charge and relaxed. Each method relaxed both states at those spins, and followed each along the line through the minima, with closed shells kept unpolarised. Lower electronic states were searched for at both minima's structures, and not at the other points. The points take a looser SCF tolerance than the default, which moved a test's energy by under 0.2 meV. Where the carrier leaves its orbital on the defect, the difference of the two curves is extended as a straight line. Levels have Kumagai and Oba's correction (Phys. Rev. B 89, 195205), and count from that method's own band edges. Cross-sections follow Alkauskas, Yan and Van de Walle (Phys. Rev. B 90, 075202), on each method's anharmonic curves. All take HSE06's electron–phonon coupling with the bands within 26 meV of the edge, uncorrected for the cell's charge, and a point charge's Sommerfeld factor at HSE06's harmonic mean mass. That analysis is by our own code. There is no spin–orbit coupling, dispersion term, vibrational entropy or narrowing of the gap by vibrations.", "lab_check": {"result": "This kind missed most of the marks that were set before it was compared with measurements. Only its levels passed. The figures are HSE06's, mostly for Si, Ge and GaN, and no gate oxide or silicon nitride was checked.", "levels": "Passed in HSE06 and DD-r²SCAN, and missed in the other two. 55 of 57 were found, and missed by 0.13 eV on average (10% of the gap), and by up to 0.67. DD-r²SCAN's missed by 0.13, HISS's by 0.18 and r²SCAN's by 0.28. Differences within a host missed by 0.14 eV, which is 90% of their mean size, though those over 0.2 eV had the right sign in 93% of pairs. The only three in oxides (Ga₂O₃ and ZnO) were all about 0.4 eV too shallow (34 to 71% of their depth). HSE06's gaps of GaN and AlN are 8% too narrow, and the other hybrids' 5 to 16% too wide. Oxides' gaps may be further off.", "relaxation_energies": "Missed. 20 were too large by 0.17 eV on average (53% of the measured mean), as an offset and not a factor, and the other hybrids' were larger still. In GaN about 0.07 eV of that comes from how the measured ones are defined. Changes within a host were good to 28%, and those over 0.1 eV had the right sign in 96% of pairs. Ten phonon energies were 37% too low, largely as they leave out the ions beyond the cell.", "light": "Missed. All 16 energies were too low, by 0.45 eV on average (17%; DD-r²SCAN's missed by 12% and HISS's by 11%) and by up to 1.3 in ZnO, though changes over 0.2 eV within a host all had the right sign. Ten widths in GaN were within 11% on average, but their order was unreliable.", "cross_sections": "Missed badly. 30 of 44 got a value. The 16 that release under three times their relaxation energy were off by a median factor of 10, and by up to 10⁵. The other 14 were off by a median factor of about 6,000, and by up to 10¹⁰ or more, nearly all too low, as were all 7 at attractive centres.", "barriers": "Missed. The cross-sections' own had a value for only 11, which missed by 0.02 eV on average, or as much as their size. Of the 16 classical barriers on the curves, 8 were under 0.1 eV, and the rest were 0.12 to 2.3 eV. So a high barrier or a small cross-section here doesn't show that the real capture is slow."}, "known_error": "A random sample, of 69 levels of 25 defects, was repeated in HSE06 in a cell about twice as large, at one k-point. In gaps over 2 eV the levels moved by 0.3% of the gap on average, the relaxation energies by 1.5% of their mean and the barriers by 5% of theirs. In narrower gaps those were 1.3%, 7% and 27%, the last mostly in a few cases. Cross-sections typically moved under twofold, but at worst by over 10⁵ (in Ge). By the later, fuller set of those repeats, about one in nine distances between the minima, and one in seven Huang–Rhys factors, moved by 10% or more. Searching 26 crossings in all coordinates changed their barriers by about 20% of their mean, and lowered 5 by over 0.1 eV. In a small cell, VASP's HSE06 repeated 172 sums of the two relaxation energies to 0.3% of their mean in the wider gaps, and to 0.5% in the narrower. In one more it ended in another electronic state, and was 55% higher. A barrier that rests on an extended curve is rough. Searching 61 defects again, with three times the random moves, found a lower state at 7 of their 183 stable charges (4%).", "definitions": "Q is the mass-weighted distance along the straight line from the higher charge's minimum (x = 0) to the lower's (x = 1). A charge's relaxation energy is its energy at the other's structure above its own minimum. Its phonon energy is from the cell's curvature along Q about that minimum, and its Huang–Rhys factor counts the phonons in its relaxation. A barrier on the curves is the least classical energy at which the two states meet, with the carrier at its band's edge. Tunnelling or a crossing off the line can make a real activation energy far lower, and a repulsive centre's field adds to it. Marcus's is (released − λ)²/4λ, for the mean relaxation energy λ, where the two are within twofold. A capture is inverted if it releases more than the final charge's relaxation energy. Light's energies are vertical ones, between the level and that band's edge. They're given where they lie in the gap and both charges keep the carrier on the defect, and don't show that it glows. A width is at half height, for a Gaussian. It takes one vibration along the line for all those in the cell, and so is narrower than they would give wherever soft and stiff ones both take part. A cross-section is for direct capture by many phonons alone, into one final structure, and is the coefficient over √(3kT/m), with the density-of-states mass. It leaves out capture through excited or hydrogen-like states, other vibrations, Auger capture and light, so a real one can be far larger. The carrier is taken to be in its band, though many oxides trap holes by themselves. A host's atom between the sites, with an empty site beside it, has sometimes just swung aside by about 1 Å, with its bonds whole. A small v is a vacancy.", "notes_with_values_in_HSE06_unless_they_name_another_method": ["Some of these results are doubtful; see the notes after them."], "band_gap_eV": {"HSE06": 5.29, "DD-r²SCAN": 5.59, "HISS": 6.02, "r²SCAN": 4.36}, "level_above_valence_band_eV": {"HSE06": 4.11, "DD-r²SCAN": 4.29, "HISS": 4.56, "r²SCAN": 3.62}, "distance_between_the_minima_u½Å": {"HSE06": 0.49, "DD-r²SCAN": 0.49, "HISS": 0.48, "r²SCAN": 0.48}, "longest_move_of_an_atom_Å": {"HSE06": 0.08, "DD-r²SCAN": 0.08, "HISS": 0.08, "r²SCAN": 0.08}, "states": [{"charge": -1, "net_spin_μB": 1, "structure_in_HSE06": "One Al lies on a 4-fold site of C, with 3 C at 1.78 Å and 1 B at 1.86 Å. One B lies 0.35 Å from a 4-fold site of C, with 3 C at 1.54 Å and 1 Al at 1.86 Å. Those two atoms are 1.86 Å apart.", "relaxation_energy_eV": {"HSE06": 0.26, "DD-r²SCAN": 0.27, "HISS": 0.29, "r²SCAN": 0.25}, "phonon_energy_meV": {"HSE06": 95, "DD-r²SCAN": 95, "HISS": 99, "r²SCAN": 94}, "Huang_Rhys_factor": {"HSE06": 2.8, "DD-r²SCAN": 2.9, "HISS": 2.9, "r²SCAN": 2.7}}, {"charge": -2, "net_spin_μB": 0, "structure_in_HSE06": "One Al lies on a 4-fold site of C, with 3 C at 1.78 Å and 1 B at 1.80 Å. One B lies on a 4-fold site of C, with 3 C at 1.54 Å and 1 Al at 1.80 Å. Those two atoms are 1.80 Å apart.", "relaxation_energy_eV": {"HSE06": 0.27, "DD-r²SCAN": 0.28, "HISS": 0.29, "r²SCAN": 0.26}, "phonon_energy_meV": {"HSE06": 101, "DD-r²SCAN": 102, "HISS": 105, "r²SCAN": 99}, "Huang_Rhys_factor": {"HSE06": 2.7, "DD-r²SCAN": 2.8, "HISS": 2.8, "r²SCAN": 2.6}}], "electron_capture": {"reaction": "Al_C–B_C(-1) + e⁻ → Al_C–B_C(-2)", "centre": "repulsive", "energy_released_eV": {"HSE06": 1.19, "DD-r²SCAN": 1.29, "HISS": 1.46, "r²SCAN": 0.74}, "Marcus's_barrier_eV": {"HSE06": 0.79, "DD-r²SCAN": 0.93, "HISS": 1.18, "r²SCAN": 0.23}, "emitted_light_eV": {"HSE06": 0.92, "DD-r²SCAN": 1.01, "HISS": 1.16, "r²SCAN": 0.48}, "its_width_at_0_K_eV": {"HSE06": 0.38, "DD-r²SCAN": 0.39, "HISS": 0.4, "r²SCAN": 0.37}, "absorbed_light_that_frees_the_carrier_eV": {"HSE06": 1.45, "DD-r²SCAN": 1.56, "HISS": 1.74, "r²SCAN": 0.99}, "doubts_on_the_cross_section": "In HSE06 the capture releases over three times its relaxation energy, where one vibration gives far too little, and other routes usually take over.", "direct_multiphonon_cross_section_at_300_K_cm²": {"HSE06": 6.2e-22, "DD-r²SCAN": 1.8e-22, "HISS": 2.8e-23, "r²SCAN": 1.2e-19}, "its_range_among_the_hybrids_in_decades": 1.3, "in_HSE06": {"coupling_eV_per_u½Å": 0.065, "coupling_taken_at": "Al_C–B_C(-2)", "Sommerfeld_factor_at_300_K": 0.00065, "coefficient_at_300_K_cm³_per_s": 1e-14, "cross_section_cm²": {"150 K": 5.6e-23, "450 K": 2.7e-21}, "its_activation_energy_near_300_K_eV": 0.09}}, "hole_capture": {"reaction": "Al_C–B_C(-2) + h⁺ → Al_C–B_C(-1)", "centre": "attractive", "energy_released_eV": {"HSE06": 4.11, "DD-r²SCAN": 4.29, "HISS": 4.56, "r²SCAN": 3.62}, "barrier_on_the_curves_eV": {"HSE06": "over 2.5", "DD-r²SCAN": "over 2.5", "HISS": "over 2.5", "r²SCAN": "over 2.5"}, "Marcus's_barrier_eV": {"HSE06": "over 2.5", "DD-r²SCAN": "over 2.5", "HISS": "over 2.5", "r²SCAN": "over 2.5"}, "emitted_light_eV": {"HSE06": 3.84, "DD-r²SCAN": 4.02, "HISS": 4.28, "r²SCAN": 3.36}, "its_width_at_0_K_eV": {"HSE06": 0.38, "DD-r²SCAN": 0.38, "HISS": 0.4, "r²SCAN": 0.37}, "absorbed_light_that_frees_the_carrier_eV": {"HSE06": 4.38, "DD-r²SCAN": 4.58, "HISS": 4.86, "r²SCAN": 3.88}, "doubts_on_the_cross_section": "In HSE06 the capture releases over three times its relaxation energy, where one vibration gives far too little, and other routes usually take over. An attractive centre often captures much faster through its hydrogen-like states.", "direct_multiphonon_cross_section_at_300_K_cm²": {"HSE06": "under 1e-24", "DD-r²SCAN": "under 1e-24", "HISS": "under 1e-24", "r²SCAN": "under 1e-24"}, "in_HSE06": {"coupling_eV_per_u½Å": 0.024, "coupling_taken_at": "Al_C–B_C(-1)", "Sommerfeld_factor_at_300_K": 32.0}}, "agreement_between_methods": {"the_level_lies": {"in the gap's upper half": "HSE06, DD-r²SCAN, HISS and r²SCAN"}, "the_lower_barrier_on_the_curves_is": {"the electron's": "HSE06, DD-r²SCAN, HISS and r²SCAN"}, "the_electron's_capture_is": {"inverted": "HSE06, DD-r²SCAN, HISS and r²SCAN"}, "the_hole's_capture_is": {"inverted": "HSE06, DD-r²SCAN, HISS and r²SCAN"}, "range_of_λ_among_the_hybrids_as_percent_of_its_mean": 8}, "atoms_in_HSE06": {"orbital_that_takes_the_carrier": "By Löwdin's projections at x = 0.5 and one k-point, which can make like atoms differ, it has 46% on B1 (mostly p) and 17% on Al1 (mostly p), and 2% on the half of the atoms that is furthest from the defect.", "bonds_and_near_distances_that_change_most_Å_from_-1_to_-2": ["Al1–B1 1.861 → 1.797", "C2–C9 1.539 → 1.513", "C3–C8 1.539 → 1.513", "C1–C7 1.539 → 1.513", "C10–C5 1.510 → 1.493", "C11–C4 1.510 → 1.493"], "columns": "atom | place at x = 0, in Å from the defect's middle | move to x = 1, in Å | moments at x = 0 and 1, in μB", "nearest_atoms": ["Al1 | 0.54 -0.54 0.54 | 0.01 -0.01 0.01 | 0.17 0.00", "B1 | -0.54 0.54 -0.54 | 0.05 -0.05 0.05 | 0.32 0.00", "C1 | -1.27 -0.60 -1.27 | -0.01 0.03 -0.01 | 0.05 0.00", "C2 | -1.27 1.27 0.60 | -0.01 0.01 -0.03 | 0.05 0.00", "C3 | 0.60 1.27 -1.27 | -0.03 0.01 -0.01 | 0.05 0.00", "C4 | 1.57 -1.57 -0.48 | 0.02 -0.02 0.02 | 0.02 0.00", "C5 | -0.48 -1.57 1.57 | 0.02 -0.02 0.02 | 0.02 0.00", "C6 | 1.57 0.48 1.57 | 0.02 -0.02 0.02 | 0.02 0.00", "C7 | -2.14 0.33 -2.14 | -0.01 0.00 -0.01 | 0.04 0.00", "C8 | -0.33 2.14 -2.14 | 0.00 0.01 -0.01 | 0.04 0.00", "C9 | -2.14 2.14 -0.33 | -0.01 0.01 0.00 | 0.04 0.00", "C10 | 0.53 -2.36 2.36 | 0.00 -0.01 0.01 | 0.01 0.00", "C11 | 2.36 -2.36 0.53 | 0.01 -0.01 0.00 | 0.01 0.00"]}, "curves_in_HSE06": {"columns": "x | Q in u½Å | the cell's energy in eV above its own minimum, of Al_C–B_C(-1) | of Al_C–B_C(-2). Brackets mark a point that the curve leaves out, as one charge's electrons are changing their state there or before it, and a dash one that wasn't obtained.", "points": ["-3.53 | -1.72 | 2.559 | 4.225", "-2.49 | -1.21 | 1.372 | 2.774", "-1.58 | -0.77 | 0.582 | 1.629", "-0.74 | -0.36 | 0.133 | 0.784", "0.00 | 0.00 | 0.000 | 0.272", "0.25 | 0.12 | 0.016 | 0.155", "0.50 | 0.24 | 0.065 | 0.070", "0.75 | 0.37 | 0.148 | 0.018", "1.00 | 0.49 | 0.265 | 0.000", "1.70 | 0.83 | 0.792 | 0.148", "2.41 | 1.17 | 1.625 | 0.612", "3.11 | 1.51 | 2.770 | 1.411", "3.83 | 1.86 | 4.298 | 2.611"]}, "host_crystal": {"primitive_cell_Å": ["0.0000 1.7799 -1.7799", "-1.7799 -1.7799 0.0000", "0.0000 1.7799 1.7799"], "supercell_matrix": [[-3, 0, 3], [-3, 0, -3], [-3, -6, -3]], "nearest_image_Å": 10.7, "means_over_directions_in_r²SCAN": {"optical_permittivity": 5.78, "static_permittivity": 5.78}, "masses_of_one_band_and_valley_in_HSE06": {"electron": {"density_of_states": 0.48, "harmonic_mean": 0.37}, "hole": {"density_of_states": 0.61, "harmonic_mean": 0.33}}}, "notes_on_the_results": {"notes_with_values_in_HSE06_unless_they_name_another_method": ["In the search for starts this pair at -2 lay above its separated parts at every Fermi level, so there it isn't bound, and would last only while they can't move."]}, "run_times": ["HSE06 relaxation and search for lower electronic states in our DFT code, 3 runs (216 atoms): 21 to 24 s each on one H100.", "HSE06 in our DFT code: both charges' relaxations, the points of both curves, and the searches for lower electronic states (216 atoms): 163 s on one H100.", "HSE06 relaxation of the perfect supercell, and band edges in the primitive cell, in our DFT code (216 atoms): 9 s on one H200.", "HSE06 electron–phonon couplings with the band edges in our DFT code (216 atoms): 108 s on one H100.", "DD-r²SCAN in our DFT code: both charges' relaxations, the points of both curves, and the searches for lower electronic states (216 atoms): 205 s on one H100.", "DD-r²SCAN relaxation of the perfect supercell, and band edges in the primitive cell, in our DFT code (216 atoms): 15 s on one H200.", "HISS in our DFT code: both charges' relaxations, the points of both curves, and the searches for lower electronic states (216 atoms): 196 s on one H100.", "HISS relaxation of the perfect supercell, and band edges in the primitive cell, in our DFT code (216 atoms): 27 s on one H200.", "r²SCAN in our DFT code: both charges' relaxations, the points of both curves, and the searches for lower electronic states (216 atoms): 1,018 s on 32 vCPUs (AMD EPYC 9755).", "r²SCAN relaxation of the perfect supercell, and band edges in the primitive cell, in our DFT code (216 atoms): 27 s on 32 vCPUs (Intel Xeon)."]}